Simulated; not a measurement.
{"formula": "Cs2LiAgSe2", "space_group": "Ibam", "property": "Bader charges", "method": {"name": "r²SCAN+rVV10, with Bader's analysis of the density", "program": "our DFT code", "known_error": "In our tests on over 100 crystals, our DFT code's and VASP's mean charges of an element differed by 0.01 e in the median, and by about 0.3 e at most, in perchlorates, where our DFT code's match a calculation with all the electrons."}, "notes": ["A Bader charge is not an oxidation state: in a salt it's usually smaller, and in an alloy it also counts how the atoms share the space.", "Our own script averages the atoms' charges, and gives any maximum of the density on a bond between two like atoms of a non-metal or metalloid to those atoms.", "The remaining notes are on the crystal's structure and ground state.", "r²SCAN+rVV10 puts Cu's and Ag's filled d levels too high, so such a compound's gap is typically 0.6 to 1.1 eV too narrow, and can close."], "values": {"mean_charges_e": {"Cs": 0.73, "Li": 0.88, "Ag": 0.22, "Se": -1.28}, "mean_basin_volumes_Å3": {"Cs": 37.0, "Li": 3.9, "Ag": 20.9, "Se": 37.6}}, "structure": {"cell": {"a": 6.593, "b": 16.086, "c": 6.569}, "sites": [["Cs", "8j", 0.2385, 0.3268, 0], ["Li", "4a", 0, 0, 0.25], ["Ag", "4b", 0.5, 0, 0.25], ["Se", "8j", 0.2363, 0.0885, 0]], "relaxed_in": "r²SCAN+rVV10", "starting_structure": "a calculated one from the Alexandria database"}, "ground_state": {"method": "r²SCAN+rVV10", "program": "our DFT code", "energy_above_hull_meV_per_atom": 3, "magnetic_order": "none"}, "run_times": {"this_property": ["Our DFT code, r²SCAN+rVV10 single point with Bader charges (12 atoms, 120 k-points): 47 s on 4 vCPUs (Intel Xeon)."]}}